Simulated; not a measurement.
{"series": "The ions of W(NtBu)ₙ(NMe2)2, in the gas", "what_changes": "the number of NtBu ligands, n", "about": "These values are gathered from the members' own records, and the series may have further members that aren't given here. A pair of members is compared in the methods that have both. The methods disagree on it if two put it in opposite orders, each by more than any stated margin, and it's otherwise too close to tell if one is within that margin. Signs are counted likewise. A percentage is null where the mean size is within the margin. Agreement between methods doesn't show that they're right.", "quantities": [{"quantity": "the vertical ionisation energy, in eV", "methods_and_checks": ["Single points in PySCF, in a triple-zeta basis with diffuse functions (quadruple zeta for CCSD(T)), on ωB97X-D3(BJ) structures, with a shared spin–orbit shift and, unless the value is vertical, zero-point energy. A member may never have been made. The check that follows covers only the members that are marked as within it. On 24 measured vertical ionisation energies of transition metals' compounds (d⁰ and d¹⁰ halides and oxides, metallocenes and two carbonyls), ωB97M-V is off by a mean of 0.22 eV (2.3%), which passes the limit of 5% that was set beforehand, as do its trends."], "members": [{"member": "W(NtBu)(NMe2)2", "ωB97M-V": 5.78, "PBE0-D3(BJ)": 5.54, "r²SCAN-D4": 5.46, "B2GP-PLYP-D3(BJ)": 5.62}, {"member": "W(NtBu)2(NMe2)2", "note": "In the reference determinant of B2GP-PLYP-D3(BJ), W(NtBu)2(NMe2)2⁺ at the neutral's structure is a mixture of spins (⟨S²⟩ is 0.95, against 0.75 for a pure doublet), which makes B2GP-PLYP-D3(BJ) less sure.", "ωB97M-V": 7.24, "PBE0-D3(BJ)": 6.89, "r²SCAN-D4": 6.68, "B2GP-PLYP-D3(BJ)": 7.13}], "agreement": {"margin": 0.05, "all methods": {"on_each_member's_sign": {"agree": 2, "disagree": 0}, "on_each_pair's_order": {"agree": 1, "disagree": 0}}, "PBE0-D3(BJ) against ωB97M-V": {"on_each_member's_sign": {"agree": 2, "disagree": 0}, "on_each_pair's_order": {"agree": 1, "disagree": 0}, "mean_difference": -0.295, "mean_absolute_difference_as_percent_of_the_mean_size": 4.5, "mean_absolute_difference_in_changes_between_members_as_percent_of_their_mean_size": 7.5}, "r²SCAN-D4 against ωB97M-V": {"on_each_member's_sign": {"agree": 2, "disagree": 0}, "on_each_pair's_order": {"agree": 1, "disagree": 0}, "mean_difference": -0.44, "mean_absolute_difference_as_percent_of_the_mean_size": 6.8, "mean_absolute_difference_in_changes_between_members_as_percent_of_their_mean_size": 16.4}, "B2GP-PLYP-D3(BJ) against ωB97M-V": {"on_each_member's_sign": {"agree": 2, "disagree": 0}, "on_each_pair's_order": {"agree": 1, "disagree": 0}, "mean_difference": -0.135, "mean_absolute_difference_as_percent_of_the_mean_size": 2.1, "mean_absolute_difference_in_changes_between_members_as_percent_of_their_mean_size": 3.4}}}, {"quantity": "the adiabatic ionisation energy, in eV", "methods_and_checks": ["Single points in PySCF, in a triple-zeta basis with diffuse functions (quadruple zeta for CCSD(T)), on ωB97X-D3(BJ) structures, with a shared spin–orbit shift and, unless the value is vertical, zero-point energy. A member may never have been made. Each ion has the lowest form that any start reached. Other isomers weren't searched for, and may lie lower. The check that follows covers only the members that are marked as within it. On 23 measured adiabatic ionisation energies of transition metals' compounds (small oxides, carbonyls, Cp compounds and three monofluorides), ωB97M-V is off by a mean of 0.22 eV (2.9%), which passes the limit of 5% that was set beforehand, as do its trends."], "members": [{"member": "W(NtBu)(NMe2)2", "ωB97M-V": 5.74, "PBE0-D3(BJ)": 5.52, "r²SCAN-D4": 5.44, "B2GP-PLYP-D3(BJ)": 5.6}, {"member": "W(NtBu)2(NMe2)2", "ωB97M-V": 7.13, "PBE0-D3(BJ)": 6.89, "r²SCAN-D4": 6.72, "B2GP-PLYP-D3(BJ)": 7.11}], "agreement": {"margin": 0.05, "all methods": {"on_each_member's_sign": {"agree": 2, "disagree": 0}, "on_each_pair's_order": {"agree": 1, "disagree": 0}}, "PBE0-D3(BJ) against ωB97M-V": {"on_each_member's_sign": {"agree": 2, "disagree": 0}, "on_each_pair's_order": {"agree": 1, "disagree": 0}, "mean_difference": -0.23, "mean_absolute_difference_as_percent_of_the_mean_size": 3.6, "mean_absolute_difference_in_changes_between_members_as_percent_of_their_mean_size": 1.4}, "r²SCAN-D4 against ωB97M-V": {"on_each_member's_sign": {"agree": 2, "disagree": 0}, "on_each_pair's_order": {"agree": 1, "disagree": 0}, "mean_difference": -0.355, "mean_absolute_difference_as_percent_of_the_mean_size": 5.5, "mean_absolute_difference_in_changes_between_members_as_percent_of_their_mean_size": 7.9}, "B2GP-PLYP-D3(BJ) against ωB97M-V": {"on_each_member's_sign": {"agree": 2, "disagree": 0}, "on_each_pair's_order": {"agree": 1, "disagree": 0}, "mean_difference": -0.08, "mean_absolute_difference_as_percent_of_the_mean_size": 1.2, "mean_absolute_difference_in_changes_between_members_as_percent_of_their_mean_size": 8.6}}}, {"quantity": "the adiabatic electron affinity, in eV", "methods_and_checks": ["Single points in PySCF, in a triple-zeta basis with diffuse functions (quadruple zeta for CCSD(T)), on ωB97X-D3(BJ) structures, with a shared spin–orbit shift and, unless the value is vertical, zero-point energy. A member may never have been made. Each ion has the lowest form that any start reached. Other isomers weren't searched for, and may lie lower. The check that follows covers only the members that are marked as within it. On 36 measured adiabatic electron affinities of transition metals' compounds (mostly oxides and carbonyls, with only two halides), ωB97M-V is off by a mean of 0.20 eV (9.8%), which passes the limit of 12% that was set beforehand, as do its trends."], "members": [{"member": "W(NtBu)(NMe2)2", "ωB97M-V": 0.28, "PBE0-D3(BJ)": 0.25, "r²SCAN-D4": 0.26, "B2GP-PLYP-D3(BJ)": 0.1}, {"member": "W(NtBu)2(NMe2)2", "ωB97M-V": 0.16, "PBE0-D3(BJ)": 0.01, "r²SCAN-D4": 0.01, "B2GP-PLYP-D3(BJ)": -0.22}], "agreement": {"margin": 0.05, "all methods": {"on_each_member's_sign": {"agree": 1, "disagree": 1}, "on_each_pair's_order": {"agree": 1, "disagree": 0}}, "PBE0-D3(BJ) against ωB97M-V": {"on_each_member's_sign": {"agree": 1, "disagree": 0, "too_close_to_tell": 1}, "on_each_pair's_order": {"agree": 1, "disagree": 0}, "mean_difference": -0.09, "mean_absolute_difference_as_percent_of_the_mean_size": 40.9, "mean_absolute_difference_in_changes_between_members_as_percent_of_their_mean_size": 100.0}, "r²SCAN-D4 against ωB97M-V": {"on_each_member's_sign": {"agree": 1, "disagree": 0, "too_close_to_tell": 1}, "on_each_pair's_order": {"agree": 1, "disagree": 0}, "mean_difference": -0.085, "mean_absolute_difference_as_percent_of_the_mean_size": 38.6, "mean_absolute_difference_in_changes_between_members_as_percent_of_their_mean_size": 108.3}, "B2GP-PLYP-D3(BJ) against ωB97M-V": {"on_each_member's_sign": {"agree": 1, "disagree": 1}, "on_each_pair's_order": {"agree": 1, "disagree": 0}, "mean_difference": -0.28, "mean_absolute_difference_as_percent_of_the_mean_size": 127.3, "mean_absolute_difference_in_changes_between_members_as_percent_of_their_mean_size": 166.7}}}, {"quantity": "the peak of the total cross section for ionisation by electrons, in Å²", "methods_and_checks": ["The binary-encounter-Bethe (BEB) model, on PySCF's Hartree–Fock orbitals with its threshold moved to DFT's ionisation energy, or on G₀W₀'s levels from ωB97X-D3(BJ). Both have core potentials beyond Ne. On 1 measured peak cross section of a transition metal's compound, BEB on Hartree–Fock's levels is off by 0.30 Å² (2.0%), but that is too few to judge."], "members": [{"member": "W(NtBu)(NMe2)2", "BEB on Hartree–Fock's levels": 34.0, "BEB on G₀W₀'s levels": 39.1}, {"member": "W(NtBu)2(NMe2)2", "BEB on Hartree–Fock's levels": 44.8, "BEB on G₀W₀'s levels": 52.4}], "agreement": {"BEB on G₀W₀'s levels against BEB on Hartree–Fock's levels": {"on_each_member's_sign": {"agree": 2, "disagree": 0}, "on_each_pair's_order": {"agree": 1, "disagree": 0}, "mean_difference": 6.35, "mean_absolute_difference_as_percent_of_the_mean_size": 16.1, "mean_absolute_difference_in_changes_between_members_as_percent_of_their_mean_size": 23.1}}}, {"quantity": "the mean static electronic polarisability, in Å³", "methods_and_checks": ["ωB97M-V without its VV10 term, in PySCF, with all electrons in x2c-TZVPPall and diffuse functions. The polarisability is the electronic part alone, from the dipole in small static fields. The check that follows covers only the members that are marked as within it. On 16 measured polarisabilities (of hydrides, halides, three metallocenes and OsO4), ωB97M-V is off by a mean of 0.31 Å³ (3.6%), which passes the limit of 6% that was set beforehand, as do its trends."], "members": [{"member": "W(NtBu)(NMe2)2", "ωB97M-V": 27.5}, {"member": "W(NtBu)2(NMe2)2", "ωB97M-V": 35.1}]}]}